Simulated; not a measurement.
{"formula": "TlSr2MnCl8", "space_group": "P2/m", "property": "magnetic ground state among collinear orders", "method": {"name": "r²SCAN+U+rVV10 (U = 1.7 eV on Mn)", "program": "dft", "known_error": "On oxides and halides with a U in our tests, it told rightly whether a magnet has a net moment or is an antiferromagnet in 158 of 184, missed measured ordered moments by 0.3 μB on average, and gave an order to 10 of 11 that really have none. Its competing phases and elements may have used any of our builds. Put on one zero, their energies agreed within 0.13 meV per atom in nine of ten, but about one magnetic run in fifty ended in another state."}, "notes": ["The moments are spins alone, and a site's is that within a sphere whose radius is about 0.4 of its atom's shortest bond.", "A label such as Cl2 counts that element's sites, in the structure's order.", "The values with spin–orbit coupling rest on a further run, with no atom moved and the spins started along c. All the others leave it out.", "In our tests on five chlorides and bromides, the gap in r²SCAN with a U was up to 1.5 eV too narrow."], "caution": "Some of these results are doubtful; see the notes after them.", "structure": {"cell": {"a": 6.18, "b": 8.727, "c": 6.616, "beta": 91.84}, "sites": [["Tl", "1a", 0, 0, 0], ["Sr", "2l", 0.5, 0.2615, 0.5], ["Mn", "1b", 0, 0.5, 0], ["Cl", "2m", 0.2641, 0, 0.6277], ["Cl", "2n", 0.2368, 0.5, 0.6699], ["Cl", "4o", 0.2266, 0.3118, 0.132]], "relaxed_in": "r²SCAN+U+rVV10 (U = 1.7 eV on Mn)", "starting_structure": "a calculated one from the Alexandria database"}, "values": {"magnetic_order": "antiferromagnetic", "kind_of_order_is_decided_in_this_method": true, "net_moment_μB_per_formula_unit": 0.0, "site_moments_μB": {"Mn": [3.77, -3.77], "Cl2": [0.04, -0.04], "Cl3": [0.04, -0.04]}, "with_spin_orbit": {"sizes_of_spin_moments_μB": {"Mn": 3.77}}, "without_it_on_the_same_k_points": {"sizes_of_spin_moments_μB": {"Mn": 3.77}}, "list_of_orders": [{"order": "the ground state's order (spins opposed in none of the Mn–Mn pairs at 6.19 Å, all at 6.61 Å and all at 8.73 Å)", "energy_meV_per_magnetic_atom": -1.4}, {"order": "spins opposed in all of the Mn–Mn pairs at 6.19 Å, none at 6.61 Å and all at 8.73 Å", "energy_meV_per_magnetic_atom": -1.1}, {"order": "spins opposed in all of the Mn–Mn pairs at 6.19 Å, all at 6.61 Å and all at 8.73 Å", "energy_meV_per_magnetic_atom": -0.8}, {"order": "spins opposed in none of the Mn–Mn pairs at 6.19 Å, all at 6.61 Å and none at 8.73 Å", "energy_meV_per_magnetic_atom": -0.6}, {"order": "parallel spins", "energy_meV_per_magnetic_atom": 0}]}, "ground_state": {"method": "r²SCAN+U+rVV10", "program": "dft", "energy_above_hull_meV_per_atom": 141}, "notes_on_the_results": {"notes": ["By their coarse meshes of k-points, the list's energies can be several meV off.", "Spins are parallel out to 6.18 Å, and opposed in all of the Mn–Mn pairs at 6.62 Å and in all at 8.73 Å. The spins form alternating (011) layers, 5.3 Å apart. With its spins parallel, the net moment is 4.01 μB per formula unit, which counts the spin outside the spheres too.", "This is the lowest state found from eight collinear starts. The list's distances and energies, per Mn, are from rougher runs with fewer k-points, on the structure relaxed from parallel spins. With the two compared states relaxed and with the full k-points, this state lies 1.7 meV per Mn below parallel spins. The list leaves out further states, from −0.5 up.", "The electrons with a U may settle in several states, and this is the lowest that a search found in this cell."]}}